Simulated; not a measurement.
{"material": "amorphous Si₀.₈Pr₀.₂O₁.₉ on GaN", "family": "amorphous insulators on GaN and silicon carbide", "design": {"channel": "GaN", "host": "Si", "guest": "Pr", "share": 0.2, "nitrogen": 0}, "what": "band alignment of amorphous Si₀.₈Pr₀.₂O₁.₉ on GaN(0001)", "method": "The line-up is the mean of 10 stacks in r²SCAN, and the insulator's edges are the median of 6 vibrating cells in dielectric-dependent PBE0. All were quenched with the learned potential PET-MAD. The channel's edges are HSE06's, with spin–orbit coupling. The code is our DFT code, but for the channel's lattice and spin–orbit shift and the permittivity, which are VASP's. The interfaces are abrupt, with no interlayer. A stack has a gap if r²SCAN gives it over 0.3 eV at its one k-point. The others are averaged in, and the barriers are unsound if they are the majority. The optical permittivity is from r²SCAN in VASP.", "check_against_measurements": {"summary": "Barriers for holes were compared with 18 photoemission values from three groups, mostly of simple oxides on GaN. A change of insulator within one group's values was 0.63 eV off, against 1.03 eV for predicting no change, but among the metal oxides alone it was hardly better than predicting no change. Barriers for electrons failed the same check (1.6 eV off, no better than no change), and oxynitrides, the interface's own dipole and the other properties are unchecked.", "properties": {"barrier for holes": {"bar": "missed, with an error in a change of 0.63 eV, where 0.5 was allowed and predicting no change gives 1.03", "least_change_taken_as_resolved": "0.65 eV"}}, "failed": {"barrier for electrons": "an error in a change of 1.63 eV, against a bar of 0.50 and 1.60 for predicting no change"}}, "known_limit": "Against 12 measured cases on GaN and SiC, ten of this method's conduction edges were within about 0.8 eV, as often high as low. MgO's was about 3 eV too low, and that of an oxide of Al and Ti 1.5 eV too high. So a change in the barrier for electrons between insulators was no better than predicting none. Where our DFT code holds a lanthanide's 4f shell in the core, it uses pslibrary's PAW files with an added f projector. That projector was set by agreement with VASP, so a repeat in VASP isn't wholly independent.", "caveats": ["The learned potential treated Pr as La. DFT has Pr with its 4f shell in the core, so the edges leave out any 4f levels.", "By our own rule, a cell is partly crystallised if its cations' strongest Bragg peak is over half a perfect crystal's. Glassy ones have 0.15 to 0.4 of it, and some lie between.", "The hybrid's gaps of these glasses can miss those of real films by about 2 eV either way. Silica's is 9.9 eV against a measured 8.9 (Afanas'ev and Stesmans, 2000), and MgO's barriers on GaN are 2.3 eV for holes and 0.1 for electrons, against a measured 1.2 and 2.8 (Supardan and colleagues, 2019)."], "against_photoemission": "This very pair wasn't compared. In the check's SiO₂ on GaN, the barrier for holes is within 0.1 eV of the median of 2 series of measurements (whose values span 1.2 eV). This design may miss by another amount.", "percent_of_stacks_with_a_gap": 100.0, "channel_gap_ev": 3.154, "values": {"electron_barrier_ev": 3.151, "hole_barrier_ev": 1.766, "insulator_gap_ev": 8.071, "density_g_cm3": 3.205, "optical_permittivity": 2.525}, "standard_errors_of_sampling": {"electron_barrier_ev": 0.184, "hole_barrier_ev": 0.178, "insulator_gap_ev": 0.129, "density_g_cm3": 0.055, "optical_permittivity": 0.037}, "partly_crystallised_but_counted_with_the_rest": {"stacks": "0 of 10", "cells_of_the_glass": "0 of 6"}, "definitions": "The barrier for holes is the channel's valence edge less the insulator's, and that for electrons is the insulator's conduction edge less the channel's. By our own rule, the glass's valence edge passes over one filled level for every 20 anions, which in oxides usually puts it 0.2 to 0.7 eV under the highest, and with nitrogen can put it further. Its conduction edge passes over up to as many empty levels that are spread over fewer than ten atoms.", "run_times": ["r²SCAN and HSE06 on the channel's crystal in our DFT code (4 atoms): 11 s on 16 vCPUs (Intel Xeon).", "melt, quench and vibrations of the glass with PET-MAD, 6 runs (116 atoms): 1,604 to 2,336 s each on 4 vCPUs (AMD EPYC).", "r²SCAN relaxation of the glass in our DFT code, 6 runs (116 atoms): 221 to 1,203 s each on 16 vCPUs (Intel Xeon).", "levels of the glass in our DFT code, once with HSE06 and twice with dielectric-dependent PBE0, 6 runs (116 atoms): 194 to 666 s each on 16 vCPUs (AMD EPYC, Intel Xeon).", "melt and quench of the insulator on the channel with PET-MAD, 10 runs (293 atoms): 952 to 1,759 s each on 16 vCPUs (AMD EPYC, Intel Xeon).", "r²SCAN relaxation of the stack in our DFT code, 10 runs (383 atoms): 483 to 1,745 s each on 16 vCPUs (Intel Xeon)."]}